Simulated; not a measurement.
{"formula": "Co2(OH)3Cl", "space_group": "C2/m", "property": "band gap", "method": {"name": "HSE06, without phonons or spin–orbit coupling", "program": "dft", "known_error": "In our tests on 44 magnetic insulators of 3d metals, HSE06 missed the measured gap, mostly an edge of absorption, by 0.7 eV on average, and was usually too wide."}, "notes": ["The least direct gap is taken within one spin.", "Excitations within a partly filled d shell can absorb light far below this gap.", "The remaining notes are on the crystal's structure and ground state.", "r²SCAN+U can choose the wrong magnetic order, or give one to a crystal that really has none.", "With a U, an order of the d orbitals can distort a crystal far more than it really does."], "caution": "The crystal's structure or ground state is in some doubt; see the notes after the results.", "structure": {"cell": {"a": 10.385, "b": 6.887, "c": 6.219, "beta": 118.01}, "sites": [["Co", "2a", 0, 0, 0], ["Co", "2c", 0, 0, 0.5], ["Co", "4e", 0.25, 0.25, 0], ["O", "4i", 0.2322, 0, 0.1624], ["O", "8j", 0.0329, 0.1964, 0.7708], ["H", "4i", 0.2732, 0, 0.3376], ["H", "8j", 0.0341, 0.3042, 0.2716], ["Cl", "4i", 0.2827, 0, 0.7149]], "relaxed_in": "r²SCAN+U (U = 2.3 eV on Co)", "starting_structure": "a calculated one from the Materials Cloud three-dimensional crystals database, as copied in the data set Massive Atomic Diversity"}, "values": {"band_gap_eV": 4.31, "gap_type": "between opposite spins", "valence_top_at": "Γ", "conduction_bottom_at": "Γ", "least_direct_gap_eV": 4.33, "least_direct_gap_at": "Γ", "sizes_of_the_largest_moments_within_atomic_spheres_μB": {"Co": 2.65}}, "ground_state": {"method": "r²SCAN+U", "program": "dft", "energy_above_hull_meV_per_atom": 0, "band_gap_eV": 3.03, "magnetic_order": "ferrimagnetic", "kind_of_order_is_decided_in_this_method": false}, "notes_on_the_results": {"notes": ["The valence top is in the majority spin, and the conduction bottom in the other.", "The remaining notes are on the crystal's structure and ground state.", "The crystal's structure is within 0.1 Å of space group R-3m.", "The crystal's relaxation began in space group R-3m with 18 atoms in the primitive cell, and didn't keep that symmetry.", "The magnetic order is undecided, since the lowest states are too close to rank with confidence."]}, "run_times": {"this_property": ["HSE06 single point with band energies (18 atoms, 3×3×3 k-mesh, bands at 5 k-points, spin-polarised): 45 s on 16 vCPUs (AMD EPYC)."]}}